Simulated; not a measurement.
{"formula": "Ba6Y2PtRu3O18", "space_group": "P3m1", "property": "Bader charges", "method": {"name": "r²SCAN, with Bader's analysis of the density", "program": "our DFT code", "known_error": "In our tests on over 100 crystals, our DFT code's and VASP's mean charges of an element differed by 0.01 e in the median, and by about 0.3 e at most, in perchlorates, where our DFT code's match a calculation with all the electrons."}, "notes": ["Sites are numbered by element in the order of the structure's list, and are given only where an element's atoms differ by 0.05 e or more.", "A Bader charge is not an oxidation state: in a salt it's usually smaller, and in an alloy it also counts how the atoms share the space.", "Our own script averages the atoms' charges, and gives any maximum of the density on a bond between two like atoms of a non-metal or metalloid to those atoms.", "The values leave out spin–orbit coupling.", "The remaining notes are on the crystal's structure and ground state.", "The magnetic orders were compared without spin–orbit coupling, which is strong on Ru, and can change which is lowest.", "r²SCAN can choose the wrong magnetic order, or give one to a crystal that really has none."], "caution": "The crystal's structure or ground state is in some doubt; see the notes after the results.", "values": {"mean_charges_e": {"Ba": 1.61, "Y": 2.19, "Pt": 1.57, "Ru": 1.98, "O": -1.2}, "charges_of_unlike_sites_e": {"Ru1": 2.05, "Ru2": 1.95, "Ru3": 1.93, "O1": -1.23, "O2": -1.21, "O3": -1.11, "O4": -1.16, "O5": -1.23, "O6": -1.24}, "mean_basin_volumes_Å3": {"Ba": 23.0, "Y": 11.6, "Pt": 11.9, "Ru": 9.8, "O": 13.2}}, "structure": {"cell": {"a": 5.902, "c": 14.611}, "sites": [["Ba", "1a", 0, 0, 0], ["Ba", "1a", 0, 0, 0.4937], ["Ba", "1b", "1/3", "2/3", 0.1557], ["Ba", "1b", "1/3", "2/3", 0.8526], ["Ba", "1c", "2/3", "1/3", 0.3418], ["Ba", "1c", "2/3", "1/3", 0.6539], ["Y", "1a", 0, 0, 0.2472], ["Y", "1a", 0, 0, 0.751], ["Pt", "1b", "1/3", "2/3", 0.409], ["Ru", "1b", "1/3", "2/3", 0.5914], ["Ru", "1c", "2/3", "1/3", 0.0846], ["Ru", "1c", "2/3", "1/3", 0.9097], ["O", "3d", 0.1747, 0.8253, 0.3314], ["O", "3d", 0.1758, 0.8242, 0.6611], ["O", "3d", 0.4847, 0.5153, 0.5013], ["O", "3d", 0.5112, 0.4888, 0.9965], ["O", "3d", 0.8245, 0.1755, 0.1562], ["O", "3d", 0.824, 0.176, 0.8362]], "relaxed_in": "r²SCAN", "starting_structure": "a calculated one from the Materials Project"}, "ground_state": {"method": "r²SCAN", "program": "our DFT code", "energy_above_hull_meV_per_atom": 3, "magnetic_order": "antiferromagnetic"}, "notes_on_the_results": {"notes": ["The remaining notes are on the crystal's structure and ground state.", "Without a U, the gap in r²SCAN of a compound with moments on an open d shell can be several times too narrow."]}, "run_times": {"this_property": ["Our DFT code, r²SCAN single point with Bader charges (60 atoms, 72 k-points, spin-polarised): 7.1 min on 16 vCPUs (AMD EPYC)."]}}